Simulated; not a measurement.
{"material": "amorphous Si₅₄Ge₄₆ oxide", "family": "silicate glasses and oxynitrides", "design": {"base": "Si", "second": "Ge", "second_percent": 46, "third": null, "third_percent": 0, "fourth": null, "fourth_percent": 0, "nitrogen": 0}, "nominal_atomic_percent": {"Ge": 15.33, "O": 66.67, "Si": 18.0}, "method": "One cell of this glass, which learned potentials quenched from the melt and DFT then relaxed. One cell's values scatter about the glass's. Springs kept the hot anions from pairing. So fast a quench leaves more disorder than a real glass has, and the composition may really crystallise or unmix. VASP then calculated the cells in r²SCAN+rVV10 at one k-point, without spin. A cell counts as relaxed if no force is over 0.15 eV/Å. A learned potential proposes how the ions follow a strain or a field, and directions in which it slides are pinned. That can leave one cell's modulus a fifth too high. The moduli are Voigt's averages, an upper bound. Neighbours are counted within 1.32 times the cation's usual distance to its three nearest anions, and their means are over the cations. The mean bond length averages each kind of bond's median. The formation energy is from the elements' crystals and molecules, whose runs had their own cutoff and k-meshes, with no correction. The electrons' responses are plain r²SCAN's. The spectrum is of independent electrons on a finer mesh, with the empty bands raised by HSE06's shift. Tauc's line is fitted where α is 30,000 to 200,000 per cm, and no gap is given where it ends well below the cells' lowest transitions. The index is at 633 nm, from ε∞ in a finite field, with that spectrum's dispersion.", "check_against_measurements": {"summary": "Against measurements on dense films and bulk glasses of oxides and oxynitrides, this method's mean error, and its root-mean-square error in a change, were: density 1% low and 5% (45 cases); Young's modulus 18% low and 21% (29 cases); index 1% high and 3% (34 cases); dielectric constant κ 3% low and 37% (76 cases); Tauc gap 13% low and 23% (31 cases, and 1 with no value). Over amorphous materials of all sorts, they were 1% high and 2% for 50 bond lengths, and 1% high and 13% for 53 coordination numbers. No formation energy or thermal conductivity was compared.", "properties": {"density": {"bar": "met", "least_change_taken_as_resolved": "12%"}, "Young's modulus": {"bar": "missed, with an error in a change of 21% (23% among films), against a bar of 11% and 64% for predicting no change", "least_change_taken_as_resolved": "26%"}, "refractive index": {"bar": "missed, with an error in a change of 4.1% among films, against a bar of 3.5% and 19% for predicting no change", "least_change_taken_as_resolved": "7%"}, "dielectric constant κ": {"bar": "missed, with an error in a change of 37% (45% among films), against a bar of 15% and 90% for predicting no change", "least_change_taken_as_resolved": "57%"}, "Tauc gap": {"bar": "missed, with an error in a change of 23%, against a bar of 9% and 39% for predicting no change", "least_change_taken_as_resolved": "26%"}, "mean bond length": {"bar": "missed, with an error in a change of 2.7% among films, against a bar of 2% and 22% for predicting no change", "least_change_taken_as_resolved": "4%"}, "mean coordination number": {"bar": "missed, with an error in a change of 13% (15% among films), against a bar of 10% and 69% for predicting no change", "least_change_taken_as_resolved": "17%"}}}, "atoms_in_the_cell": {"Ge": 15, "O": 66, "Si": 18}, "density_g_per_cm3": 2.86, "youngs_modulus_gpa": 58.885, "mean_coordination": 4.0, "mean_bond_length_angstrom": 1.675, "formation_energy_ev_per_atom": -2.419, "static_dielectric_constant": 4.364, "refractive_index": 1.526, "tauc_gap_ev": 5.996, "bulk_modulus_gpa": 37.995, "shear_modulus_gpa": 23.711, "electronic_dielectric_constant": 2.297, "hse06_gap_between_levels_at_gamma_ev": 6.085, "failures": [], "structure_from_the_learned_potential": {"cubic_cell_side_angstrom": 11.605, "positions_angstrom": {"Ge": [[3.134, 0.387, 0.881], [8.673, 4.312, 9.175], [10.785, 6.791, 3.182], [1.913, 3.403, 3.683], [3.661, 6.234, 6.675], [1.094, 2.085, 8.095], [5.567, 4.651, 10.259], [3.963, 7.266, 9.762], [5.373, 2.54, 0.864], [4.871, 3.213, 3.971], [3.48, 10.245, 9.654], [5.717, 10.268, 1.09], [10.699, 8.805, 7.268], [5.496, 6.188, 4.113], [10.339, 11.465, 11.088]], "O": [[9.078, 9.331, 6.86], [0.575, 8.265, 0.005], [4.339, 4.674, 7.02], [10.491, 8.063, 2.046], [7.358, 2.541, 6.252], [9.559, 8.06, 11.157], [6.39, 9.254, 7.199], [9.78, 2.596, 5.252], [11.02, 1.425, 11.426], [4.147, 3.909, 9.551], [8.419, 4.831, 5.278], [5.491, 8.612, 1.474], [2.012, 6.092, 6.117], [7.26, 11.07, 1.497], [5.143, 2.297, 7.756], [11.438, 7.63, 6.243], [2.177, 8.598, 5.502], [6.94, 4.206, 9.28], [0.12, 10.207, 7.274], [3.41, 4.24, 3.933], [0.107, 1.756, 6.717], [4.3, 8.87, 10.339], [4.973, 2.002, 5.193], [9.21, 3.89, 7.57], [4.561, 6.542, 2.69], [0.624, 3.546, 4.843], [3.827, 8.968, 3.495], [11.09, 10.821, 9.666], [1.931, 9.642, 9.073], [2.891, 7.995, 1.232], [4.472, 10.83, 8.353], [2.882, 11.282, 10.927], [2.18, 10.871, 4.307], [0.167, 1.041, 4.112], [5.944, 4.526, 4.32], [6.194, 0.182, 6.634], [4.285, 10.146, 5.809], [5.383, 6.375, 10.229], [8.008, 8.073, 8.937], [6.012, 10.859, 11.022], [8.632, 0.098, 10.788], [2.493, 6.724, 10.526], [3.748, 7.311, 8.039], [0.261, 2.932, 9.355], [2.613, 1.793, 3.753], [1.569, 0.496, 8.583], [4.697, 6.94, 5.475], [5.542, 2.424, 2.577], [7.868, 7.076, 6.508], [1.238, 5.962, 1.052], [1.221, 3.584, 2.111], [9.363, 3.103, 10.218], [6.722, 1.731, 0.083], [11.323, 4.037, 0.061], [5.586, 4.185, 0.33], [9.26, 5.857, 9.72], [10.635, 7.949, 8.792], [10.559, 10.264, 0.71], [10.722, 5.24, 2.371], [2.516, 2.955, 7.669], [1.678, 0.278, 1.874], [9.608, 6.989, 4.42], [0.77, 6.945, 3.914], [3.74, 1.995, 0.513], [4.363, 11.135, 1.792], [7.09, 6.872, 4.016]], "Si": [[1.804, 7.254, 0.288], [5.32, 10.472, 7.013], [11.349, 2.209, 5.212], [0.765, 10.7, 8.679], [1.618, 0.531, 3.501], [9.344, 7.474, 9.657], [5.957, 1.768, 6.457], [8.248, 6.421, 5.062], [0.306, 4.701, 1.391], [4.02, 3.426, 8.007], [10.901, 2.858, 10.658], [4.155, 8.036, 2.228], [7.255, 0.2, 0.0], [10.7, 8.645, 0.56], [3.146, 9.66, 4.779], [8.674, 3.463, 6.09], [7.783, 8.459, 7.365], [1.189, 7.329, 5.443]]}}, "structure_relaxed_by_dft": {"cubic_cell_side_angstrom": 11.545, "positions_angstrom": {"Ge": [[3.091, 0.396, 0.864], [8.634, 4.288, 9.119], [10.742, 6.766, 3.197], [1.898, 3.415, 3.674], [3.706, 6.18, 6.648], [1.122, 2.087, 8.052], [5.552, 4.659, 10.255], [3.957, 7.246, 9.719], [5.337, 2.534, 0.876], [4.838, 3.163, 3.975], [3.44, 10.212, 9.593], [5.68, 10.207, 1.038], [10.641, 8.718, 7.233], [5.474, 6.132, 4.047], [10.275, 11.418, 11.004]], "O": [[9.019, 9.234, 6.82], [0.567, 8.272, 11.498], [4.421, 4.635, 7.004], [10.527, 8.065, 2.074], [7.301, 2.556, 6.228], [9.487, 8.004, 11.152], [6.337, 9.176, 7.182], [9.704, 2.566, 5.209], [10.969, 1.42, 11.39], [4.124, 3.925, 9.541], [8.393, 4.809, 5.185], [5.475, 8.551, 1.443], [2.047, 6.002, 6.123], [7.221, 11.014, 1.437], [5.149, 2.253, 7.8], [11.399, 7.503, 6.269], [2.176, 8.522, 5.494], [6.902, 4.204, 9.246], [0.102, 10.138, 7.191], [3.401, 4.232, 3.959], [0.085, 1.786, 6.706], [4.266, 8.853, 10.309], [4.905, 1.993, 5.239], [9.165, 3.921, 7.501], [4.525, 6.476, 2.627], [0.6, 3.55, 4.824], [3.806, 8.896, 3.466], [11.026, 10.791, 9.576], [1.909, 9.565, 9.0], [2.867, 7.971, 1.193], [4.43, 10.793, 8.293], [2.807, 11.257, 10.843], [2.165, 10.802, 4.284], [0.16, 1.035, 4.106], [5.943, 4.474, 4.251], [6.196, 0.164, 6.611], [4.277, 10.09, 5.759], [5.382, 6.386, 10.234], [7.949, 8.0, 8.918], [5.941, 10.838, 10.911], [8.573, 0.108, 10.671], [2.472, 6.682, 10.444], [3.796, 7.292, 7.988], [0.322, 2.918, 9.342], [2.6, 1.797, 3.729], [1.591, 0.475, 8.478], [4.693, 6.895, 5.416], [5.486, 2.335, 2.589], [7.788, 6.993, 6.484], [1.171, 5.979, 1.036], [1.226, 3.6, 2.091], [9.323, 3.039, 10.115], [6.682, 1.755, 0.059], [11.216, 4.034, 0.069], [5.561, 4.198, 0.392], [9.239, 5.808, 9.707], [10.58, 7.922, 8.79], [10.481, 10.237, 0.704], [10.63, 5.218, 2.382], [2.54, 2.964, 7.623], [1.639, 0.278, 1.862], [9.561, 7.025, 4.424], [0.792, 6.839, 3.928], [3.696, 2.01, 0.502], [4.322, 11.063, 1.75], [7.058, 6.848, 3.957]], "Si": [[1.774, 7.239, 0.252], [5.296, 10.407, 6.974], [11.273, 2.205, 5.19], [0.759, 10.635, 8.59], [1.604, 0.526, 3.488], [9.292, 7.426, 9.648], [5.931, 1.748, 6.469], [8.202, 6.401, 5.02], [0.273, 4.699, 1.388], [4.042, 3.409, 8.003], [10.853, 2.842, 10.605], [4.129, 7.982, 2.187], [7.199, 0.22, 11.495], [10.649, 8.624, 0.57], [3.13, 9.587, 4.751], [8.62, 3.463, 6.034], [7.722, 8.376, 7.344], [1.212, 7.232, 5.456]]}}, "run_times": ["melt and quench on the learned potential PET-MAD-S 1.6 (with VASP's single points, to correct its pressure), 6 runs (99 to 102 atoms): 4,072 to 9,634 s each on 4 vCPUs (AMD EPYC, Intel Xeon).", "r²SCAN+rVV10 relaxation in VASP, 6 runs (99 to 102 atoms): 700 to 1,751 s each on 16 vCPUs (AMD EPYC, Intel Xeon).", "r²SCAN response to a field in VASP, 4 runs (99 to 102 atoms): 1,084 to 3,239 s each on 16 vCPUs (AMD EPYC, Intel Xeon).", "r²SCAN+rVV10 force constants in VASP, 4 runs (99 to 102 atoms): 1,017 to 2,217 s each on 16 vCPUs (AMD EPYC, Intel Xeon).", "r²SCAN+rVV10 elastic constants in VASP, 6 runs (99 to 102 atoms): 1,732 to 3,331 s each on 16 vCPUs (AMD EPYC, Intel Xeon).", "HSE06 levels in VASP, 4 runs (99 to 102 atoms): 198 to 327 s each on 16 vCPUs (AMD EPYC, Intel Xeon).", "r²SCAN optical spectrum in VASP, 4 runs (99 to 102 atoms): 533 to 1,272 s each on 16 vCPUs (AMD EPYC, Intel Xeon).", "r²SCAN response to a field in VASP (again, by damped steps, as the Born charges had missed their sum rule), 2 runs (99 atoms): 1,454 to 3,279 s each on 16 vCPUs (AMD EPYC, Intel Xeon)."]}